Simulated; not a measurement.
{"subject": "Diffusion of one Cu adatom on two layers of pseudomorphic Pd on Cu(100)", "series": ["Adatoms on two layers of pseudomorphic Pd on Cu(100), in which the adatom changes", "Cu adatoms on Cu(100), with a pseudomorphic cap beneath them, in which the cap changes"], "substrate": "The cell has Cu₆₄Pd₃₂ and one adatom, in 10.07 × 10.07 Å at 90°, and is 24.4 Å high. It was cut from the fcc crystal (a = 3.561 Å in r²SCAN+rVV10), with close-packed rows along x, and its lowest 32 atoms are held. The added element's arrangement is a chosen model, begun on the sites that continue the metal's own stacking, and wasn't compared with others, such as mixed, clustered or misfitted ones. The clean slab was relaxed in each semilocal method, also from one random shake, which found nothing lower by over 0.02 eV. The lowest site's slab was also relaxed without its adatom. It ended under that clean slab, by 1.98 eV in r²SCAN+rVV10 (with atoms moved by up to 1.3 Å), 1.91 eV in PBEsol (with atoms moved by up to 1.3 Å) and 1.30 eV in RPBE (with atoms moved by up to 1.4 Å). So there adsorption energies count from that reconstructed layer, which this cell's size may select, and whose arrangement the site may or may not share. The clean surface's other values, the changes from it and the names of places are of the first structure. No other reconstruction was tried, whatever the real face does.", "method": {"r²SCAN+rVV10": "Plane-wave PAW in the DFT code, with a cutoff of 450 eV (the middle of a smooth one), 3 × 3 k-points centred on Γ, Gaussian smearing of 0.15 eV extrapolated to zero, and a dipole correction. Sites and saddles were run without spin, unless a test of each found a lower magnetic state. Each site and saddle is converged to 0.03 eV/Å on DFT's own forces, and each saddle's DFT curvature along its path is negative or nearly zero, unless a doubt says otherwise. Forces had an SCF tolerance of 1e-6 eV an atom, which is looser than the default. Each energy had the default, and the program's search for lower electronic states.", "PBEsol": "Converged in the same way at its own lattice constant (+0.1%), with a cutoff of 420 eV. Its points began at r²SCAN+rVV10's, and it had no search of its own for other sites or paths.", "RPBE": "Converged in the same way at its own lattice constant (+3.2%), with a cutoff of 420 eV. Its points began at r²SCAN+rVV10's, and it had no search of its own for other sites or paths.", "search": "The learned potential PET-MAD-S v1.6.0 and then PET-OMAD-S v1.0.0, corrected to this case's 207 r²SCAN+rVV10 points, proposed the structures. From 5 unlike places it found 36 sites and traced 72 paths between sites, and 6 exchanges with one surface atom, of which DFT followed the lowest if it came within about 0.6 eV of the hops. Every energy here is DFT's, but which sites a saddle joins, and the stability of each point in other directions, rest on that corrected potential.", "left_out": "The energies have no zero-point or thermal part, and no spin–orbit coupling. The cell is neutral, and the surface has no defects but those named."}, "known_errors": ["No measurement on a strained, capped, alloyed or partly covered metal was compared. Against 87 measured barriers on flat faces, mostly of metals, r²SCAN+rVV10's median error is 26% (0.08 eV), more often too high than too low, which misses our mark of 20%. Between cases that share an adatom or a substrate and differ by over 0.1 eV, it has the right order in 169 of 186 pairs, with a mean error of 47% of the mean difference. The measurements have errors too, and those of different laboratories sometimes differ severalfold. On the 67 that all three have, the median errors are 25% in r²SCAN+rVV10, 26% in PBEsol and 19% in RPBE.", "Against 26 measured adsorption energies of metal atoms, nearly all on metals, r²SCAN+rVV10's median error is 26% (0.53 eV; always guessing the measured median gives 15%), and it binds too strongly in 21. That misses our mark of 10%.", "A harder search from other starts, begun on another potential, was made for 24 random cases of this sort. It changed none of 31 barriers by over 0.03 eV, and 2 more had a value in only one of the searches. Rearranged structures are only met by chance, and it met one over 0.1 eV below the usual search's lowest in 1 of those cases. In one its lowest site was 1.6 eV (20%) higher.", "In 15 random cases on flat metals, two more layers with a finer k-mesh and more vacuum changed barriers by a mean of 0.01 eV (2% of their mean size) and at most 0.03 eV, and adsorption energies by a mean of 0.04 eV (1% or less of their mean size) and at most 0.14 eV. In 1 case the larger cell gave no barrier. In one more the two cells' lowest sites were unlike structures, 2.8 eV apart.", "In 11 random cases on flat metals, a wider cell changed barriers by a mean of 0.01 eV (3% of their mean size) and at most 0.07 eV, and adsorption energies by a mean of 0.04 eV (1% of their mean size) and at most 0.11 eV. In one more the two cells' lowest sites were unlike structures, 1.1 eV apart."], "meanings": "An adsorption energy is from the clean slab and the free atom, and is negative where the atom binds. A barrier for hopping is the highest saddle on the lowest route that was found from the adatom's lowest site to a copy of it, less that site's energy. A structure counts as rearranged, and not as a site, if an atom of the slab has left its place, or if the adatom lies over 2 Å below where it would touch the slab from above (by covalent radii). In an exchange the adatom takes a surface atom's place, and that atom becomes the adatom. Its barrier also counts from the lowest site.", "doubts": ["Some of these results are doubtful; see the notes after them."], "energies_eV": {"barrier for hopping, in the easiest direction": {"r²SCAN+rVV10": 0.514, "PBEsol": 0.559, "RPBE": 0.463}, "barrier for exchange with a surface atom": {"r²SCAN+rVV10": 0.924, "PBEsol": 1.111}, "adsorption energy": {"r²SCAN+rVV10": -3.626, "PBEsol": -3.607, "RPBE": -2.709}}, "not_found": ["The barrier for hopping in any other direction isn't given in r²SCAN+rVV10, PBEsol and RPBE, as r²SCAN+rVV10's lowest route is at its top mostly a shift of the whole reconstructed layer, and not a move of the adatom. That route's top lies 0.62, 0.83 and 0.68 eV above the site.", "RPBE lacks a value where it didn't converge on such a point near the leading method's."], "agreement_between_methods": ["The barrier for hopping spans 0.096 eV among these 3 methods, or 19% of their mean size.", "The adsorption energy spans 0.917 eV among these 3 methods, or 28% of their mean size.", "Of the easiest hop and exchange, the easiest hop is lower in r²SCAN+rVV10 and PBEsol.", "They agree on the sign of each energy that more than one of them gives."], "routes_in_r²SCAN+rVV10": {"barrier for hopping, in the easiest direction": "On the corrected potential the route has 1 move, of 2.5 Å, and advances by (2.5, 0.0) Å.", "barrier for exchange with a surface atom": "On the corrected potential the Pd atom that is pushed out ends 3.2 Å from where the adatom was."}, "sites_and_saddles_in_r²SCAN+rVV10": {"lowest site": {"nearest_neighbours_A": "4 Pd at 2.50", "height_over_the_clean_slab's_outermost_atom_A": 1.65, "most_displaced_atom_of_the_slab": "Pd, by 1.30 Å, with its neighbours 2 Pd at 2.52, 2 Cu at 2.60, 4 Pd at 2.74, 2 Pd at 2.81, 2 Pd at 2.82 Å", "adatom's_Bader_charge_e": 0.27, "adatom's_Hirshfeld_moment_muB": 0.0, "change_in_the_work_function_eV": -0.31, "atoms_around_the_adatom_A": "Cu 0.00 0.00 0.00; Pd 1.28 1.35 -1.68; Pd -1.28 1.34 -1.67; Pd 1.28 -1.35 -1.67; Pd -1.28 -1.35 -1.67; Pd 0.00 0.00 -3.82; Pd 0.00 3.72 -1.34; Pd 0.00 -3.72 -1.34"}, "saddle of the hop in the easiest direction": {"energy_over_the_lowest_site_eV": 0.514, "nearest_neighbours_A": "1 Pd at 2.39, 1 Pd at 2.40", "height_over_the_clean_slab's_outermost_atom_A": 1.8, "most_displaced_atom_of_the_slab": "Pd, by 1.30 Å, with its neighbours 2 Pd at 2.52, 2 Cu at 2.60, 1 Pd at 2.74, 3 Pd at 2.75, 3 Pd at 2.81, 1 Pd at 2.82 Å", "adatom's_Bader_charge_e": 0.27, "adatom's_Hirshfeld_moment_muB": 0.0, "change_in_the_work_function_eV": -0.39, "adatom's_rough_share_of_the_motion_along_the_path": 0.95, "atoms_around_the_adatom_A": "Cu 0.00 0.00 0.00; Pd 0.00 -1.38 -1.96; Pd 0.00 1.39 -1.95; Pd 2.51 -1.30 -1.75; Pd -2.51 -1.30 -1.75; Pd 2.51 1.31 -1.75; Pd -2.51 1.31 -1.75; Pd -1.27 0.00 -4.00; Pd 1.27 0.00 -4.00"}, "saddle of the hop in another direction, whose barrier isn't given": {"energy_over_the_lowest_site_eV": 0.623, "nearest_neighbours_A": "1 Pd at 2.48, 2 Pd at 2.49, 1 Pd at 2.51", "height_over_the_clean_slab's_outermost_atom_A": 1.69, "most_displaced_atom_of_the_slab": "Pd, by 1.68 Å, with its neighbours 1 Pd at 2.56, 1 Pd at 2.61, 1 Pd at 2.66, 1 Pd at 2.72, 1 Pd at 2.78, 1 Pd at 3.00 Å", "adatom's_Bader_charge_e": 0.25, "adatom's_Hirshfeld_moment_muB": 0.0, "change_in_the_work_function_eV": -0.36, "adatom's_rough_share_of_the_motion_along_the_path": 0.01, "atoms_around_the_adatom_A": "Cu 0.00 0.00 0.00; Pd -1.49 -1.34 -1.46; Pd -1.22 1.54 -1.52; Pd 1.43 1.21 -1.63; Pd 1.12 -1.52 -1.65; Pd -0.16 -0.03 -3.66; Pd -3.56 0.43 -1.61; Pd 0.48 3.69 -1.47; Pd -1.81 3.66 -0.11"}, "saddle of the exchange": {"energy_over_the_lowest_site_eV": 0.924, "nearest_neighbours_A": "1 Pd at 2.38, 1 Pd at 2.42, 1 Pd at 2.45, 1 Pd at 2.47, 1 Pd at 2.51, 1 Pd at 2.64", "height_over_the_clean_slab's_outermost_atom_A": 0.84, "most_displaced_atom_of_the_slab": "Pd, by 2.49 Å, with its neighbours 1 Cu at 2.38, 1 Pd at 2.57, 1 Pd at 2.60, 1 Pd at 2.79 Å", "adatom's_Bader_charge_e": 0.24, "adatom's_Hirshfeld_moment_muB": 0.0, "change_in_the_work_function_eV": -0.27, "adatom's_rough_share_of_the_motion_along_the_path": 0.05, "atoms_around_the_adatom_A": "Cu 0.00 0.00 0.00; Pd -0.54 -2.03 1.11; Pd -1.44 1.85 -0.61; Pd 1.16 2.00 -0.81; Pd 2.24 -0.85 -0.59; Pd -0.18 -1.46 -2.03; Pd -2.46 -0.81 -0.51; Pd -0.14 0.91 -3.00; Pd 1.03 -3.32 -0.52; Pd 2.35 0.55 -2.96; Pd -1.55 -3.47 -0.76; Pd 3.61 1.49 -0.59; Pd -2.66 0.56 -2.92"}, "end of the exchange": {"nearest_neighbours_A": "1 Pd at 2.46, 1 Pd at 2.49, 1 Pd at 2.52, 3 Pd at 2.65, 1 Pd at 2.68, 1 Pd at 2.69, 1 Pd at 2.71, 1 Pd at 2.74", "height_over_the_clean_slab's_outermost_atom_A": -0.25, "most_displaced_atom_of_the_slab": "Pd, by 2.23 Å, with its neighbours 1 Cu at 2.49, 1 Pd at 2.58, 1 Pd at 2.59, 1 Pd at 2.72 Å", "place": "in the place of the atom that it pushed out", "adatom's_Bader_charge_e": 0.25, "adatom's_Hirshfeld_moment_muB": 0.0, "change_in_the_work_function_eV": -0.31, "atoms_around_the_adatom_A": "Cu 0.00 0.00 0.00; Pd 2.45 -0.13 0.24; Pd -0.98 -1.19 1.95; Pd -2.51 -0.05 0.20; Pd 1.27 1.22 -1.97; Pd 1.23 2.28 0.52; Pd -1.25 1.23 -1.98; Pd -1.27 2.30 0.55; Pd -1.25 -1.41 -1.93; Pd 1.28 -1.41 -1.93; Pd 0.07 -2.73 0.16; Pd -2.48 -2.72 0.28; Pd 2.57 -2.75 0.23; Cu 0.01 -0.14 -3.86; Pd 0.01 3.63 -1.61"}, "other site 1": {"energy_over_the_lowest_site_eV": 0.001, "nearest_neighbours_A": "4 Pd at 2.50", "height_over_the_clean_slab's_outermost_atom_A": 1.65, "most_displaced_atom_of_the_slab": "Pd, by 1.31 Å, with its neighbours 2 Pd at 2.52, 2 Cu at 2.61, 1 Pd at 2.73, 3 Pd at 2.74, 2 Pd at 2.81, 2 Pd at 2.82 Å", "adatom's_Bader_charge_e": 0.27, "adatom's_Hirshfeld_moment_muB": 0.0, "change_in_the_work_function_eV": -0.31, "atoms_around_the_adatom_A": "Cu 0.00 0.00 0.00; Pd -1.28 1.35 -1.67; Pd 1.28 -1.35 -1.67; Pd -1.28 -1.35 -1.67; Pd 1.28 1.35 -1.67; Pd 0.00 0.00 -3.81; Pd 0.00 -3.72 -1.34; Pd 0.00 3.73 -1.34"}}, "clean_surface": {"work_function_eV": {"r²SCAN+rVV10": 5.31, "PBEsol": 5.36, "RPBE": 5.02}, "top_layer's_d_band_centre_from_the_Fermi_level_eV": {"r²SCAN+rVV10": {"Pd": -2.06}}}, "free_atom": {"moment_muB": {"r²SCAN+rVV10": 1.0, "PBEsol": 1.0, "RPBE": 1.0}}, "notes_on_the_results": {"doubts": ["The search in r²SCAN+rVV10 ended with a site or path that DFT hadn't converged and that might change a barrier.", "The search in r²SCAN+rVV10 stopped at its limit of paths or time, with rival routes untraced, so a barrier may be too high, and the direction that is called the easiest is only the easiest that was found.", "In r²SCAN+rVV10 a path between sites that is lower than the hop leads down into a rearranged structure, on the corrected potential. It wasn't counted as a hop, so the atom may well sink or react before it hops, and no rates are given.", "At the lowest site an atom far from the adatom has moved by 1.3 Å, so its energy probably depends on the cell's size.", "At the saddle of the hop in another direction an atom far from the adatom has moved by 0.4 Å, so its energy probably depends on the cell's size.", "At the saddle of the exchange an atom far from the adatom has moved by 1.0 Å, so its energy probably depends on the cell's size.", "At the end of the exchange an atom far from the adatom has moved by 1.3 Å, so its energy probably depends on the cell's size.", "At the other site 1 an atom far from the adatom has moved by 1.3 Å, so its energy probably depends on the cell's size."]}, "run_times": ["r²SCAN+rVV10 relaxation of a bulk metal in the DFT code (1 atoms): 8 s on 8 vCPUs (AMD EPYC).", "r²SCAN+rVV10 relaxation of a clean slab (96 atoms): 616 s on 16 vCPUs (AMD EPYC).", "search for sites and paths on the learned potential PET-MAD-S v1.6.0 (97 atoms): 11,405 s on 8 vCPUs (Intel Xeon).", "r²SCAN+rVV10 single points that steer the search in the DFT code, 27 runs (97 atoms): 129 to 1,088 s each on 16 vCPUs (AMD EPYC, AMD EPYC 9755, Intel Xeon, Intel Xeon 6975P-C).", "search for sites and paths on the learned potential PET-OMAD-S v1.0.0, corrected to the DFT points so far, 9 runs (97 atoms): 20,075 to 23,443 s each on 16 vCPUs (AMD EPYC, Intel Xeon).", "r²SCAN+rVV10 points that settle a minimum, and its search for lower states, in the DFT code, 4 runs (97 atoms): 823 to 1,374 s each on 16 vCPUs (AMD EPYC, Intel Xeon).", "r²SCAN+rVV10 points that settle a saddle, and its search for lower states, in the DFT code, 10 runs (97 atoms): 754 to 2,157 s each on 16 vCPUs (AMD EPYC, AMD EPYC 9755, Intel Xeon, Intel Xeon 6975P-C).", "r²SCAN+rVV10 single points that steer the search in the DFT code, 9 runs (97 atoms): 10 to 33 s each on one H100.", "r²SCAN+rVV10 points that settle a saddle, and its search for lower states, in the DFT code, 5 runs (97 atoms): 47 to 68 s each on one H100.", "r²SCAN+rVV10 points that settle a minimum, and its search for lower states, in the DFT code, 7 runs (97 atoms): 43 to 78 s each on one H100.", "r²SCAN+rVV10 single point of a clean slab, with the search for lower states, in the DFT code (96 atoms): 891 s on 16 vCPUs (AMD EPYC).", "r²SCAN+rVV10 states of a free atom in the DFT code (1 atoms): 31 s on 8 vCPUs (AMD EPYC).", "r²SCAN+rVV10 single points for the adatom's vibrations in the DFT code, 2 runs (97 atoms): 24 to 32 s each on one H100.", "PBEsol relaxation of a bulk metal in the DFT code (1 atoms): 7 s on 8 vCPUs (AMD EPYC).", "PBEsol relaxation of a clean slab, 2 runs (96 atoms): 24 to 337 s each on 16 vCPUs (AMD EPYC).", "PBEsol single point of a clean slab, with the search for lower states, in the DFT code (96 atoms): 397 s on 16 vCPUs (Intel Xeon).", "PBEsol states of a free atom in the DFT code (1 atoms): 11 s on 8 vCPUs (AMD EPYC).", "PBEsol points that settle a minimum, and its search for lower states, in the DFT code, 2 runs (97 atoms): 28 to 33 s each on one H100.", "PBEsol points that settle a saddle, and its search for lower states, in the DFT code, 5 runs (97 atoms): 31 to 60 s each on one H100.", "RPBE relaxation of a bulk metal in the DFT code (1 atoms): 6 s on 8 vCPUs (AMD EPYC).", "RPBE relaxation of a clean slab, 2 runs (96 atoms): 24 to 312 s each on 16 vCPUs (AMD EPYC).", "RPBE single point of a clean slab, with the search for lower states, in the DFT code (96 atoms): 495 s on 16 vCPUs (Intel Xeon).", "RPBE states of a free atom in the DFT code (1 atoms): 11 s on 8 vCPUs (AMD EPYC).", "RPBE points that settle a minimum, and its search for lower states, in the DFT code, 2 runs (97 atoms): 29 to 37 s each on one H100.", "RPBE points that settle a saddle, and its search for lower states, in the DFT code, 5 runs (97 atoms): 40 to 60 s each on one H100.", "r²SCAN+rVV10 relaxation of a clean slab (96 atoms): 15 s on one H100.", "r²SCAN+rVV10 single point of a clean slab, with the search for lower states, in the DFT code (96 atoms): 38 s on one H100.", "PBEsol relaxation of a clean slab (96 atoms): 14 s on one H100.", "PBEsol single point of a clean slab, with the search for lower states, in the DFT code (96 atoms): 28 s on one H100.", "RPBE relaxation of a clean slab (96 atoms): 16 s on one H100.", "RPBE single point of a clean slab, with the search for lower states, in the DFT code (96 atoms): 26 s on one H100."]}